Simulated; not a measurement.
{"series": "Ions by the loss of NMe2 from GeClₙ(NMe2), in the gas", "what_changes": "the number of Cl ligands, n", "about": "These values are gathered from the members' own records, and the series may have further members that aren't given here. A pair of members is compared in the methods that have both. The methods disagree on it if two put it in opposite orders, each by more than any stated margin, and it's otherwise too close to tell if one is within that margin. Signs are counted likewise. A percentage is null where the mean size is within the margin. Agreement between methods doesn't show that they're right.", "quantities": [{"quantity": "the threshold at 0 K of dissociative attachment, with the electron on what is lost, in eV", "methods_and_checks": ["A threshold is the least energy that an electron has to bring for the parts at rest, with no barrier or resonance calculated, and a negative one means that the step gives out energy. Single points in PySCF, in a triple-zeta basis with diffuse functions (quadruple zeta for CCSD(T)), on ωB97X-D3(BJ) structures, with a shared spin–orbit shift and, unless the value is vertical, zero-point energy. A member may never have been made. Each ion has the lowest form that any start reached. Other isomers weren't searched for, and may lie lower. Thresholds of attachment aren't checked against measurements."], "members": [{"member": "e⁻ + Ge(NMe2) → Ge + NMe2⁻", "note": "One determinant may give only part of the spin–orbit lowering of the free Ge, so thresholds that produce it may be too high.", "ωB97M-V": 2.67, "PBE0-D3(BJ)": 2.73, "r²SCAN-D4": 2.73, "B2GP-PLYP-D3(BJ)": 2.81, "CCSD(T)": 2.72}, {"member": "e⁻ + GeCl(NMe2) → GeCl + NMe2⁻", "ωB97M-V": 2.81, "PBE0-D3(BJ)": 2.82, "r²SCAN-D4": 2.77, "B2GP-PLYP-D3(BJ)": 2.95, "CCSD(T)": 2.91}, {"member": "e⁻ + GeCl2(NMe2) → GeCl2 + NMe2⁻", "ωB97M-V": 0.68, "PBE0-D3(BJ)": 0.85, "r²SCAN-D4": 0.86, "B2GP-PLYP-D3(BJ)": 0.85, "CCSD(T)": 0.78}, {"member": "e⁻ + GeCl3(NMe2) → GeCl3 + NMe2⁻", "ωB97M-V": 2.58, "PBE0-D3(BJ)": 2.51, "r²SCAN-D4": 2.35, "B2GP-PLYP-D3(BJ)": 2.69, "CCSD(T)": 2.74}], "agreement": {"margin": 0.05, "all methods": {"on_each_member's_sign": {"agree": 4, "disagree": 0}, "on_each_pair's_order": {"agree": 4, "disagree": 0, "too_close_to_tell": 2}}, "PBE0-D3(BJ) against ωB97M-V": {"on_each_member's_sign": {"agree": 4, "disagree": 0}, "on_each_pair's_order": {"agree": 6, "disagree": 0}, "mean_difference": 0.0425, "mean_absolute_difference_as_percent_of_the_mean_size": 3.5, "mean_absolute_difference_in_changes_between_members_as_percent_of_their_mean_size": 11.9}, "r²SCAN-D4 against ωB97M-V": {"on_each_member's_sign": {"agree": 4, "disagree": 0}, "on_each_pair's_order": {"agree": 5, "disagree": 0, "too_close_to_tell": 1}, "mean_difference": -0.0075, "mean_absolute_difference_as_percent_of_the_mean_size": 5.8, "mean_absolute_difference_in_changes_between_members_as_percent_of_their_mean_size": 20.5}, "B2GP-PLYP-D3(BJ) against ωB97M-V": {"on_each_member's_sign": {"agree": 4, "disagree": 0}, "on_each_pair's_order": {"agree": 6, "disagree": 0}, "mean_difference": 0.14, "mean_absolute_difference_as_percent_of_the_mean_size": 6.4, "mean_absolute_difference_in_changes_between_members_as_percent_of_their_mean_size": 2.8}, "CCSD(T) against ωB97M-V": {"on_each_member's_sign": {"agree": 4, "disagree": 0}, "on_each_pair's_order": {"agree": 5, "disagree": 0, "too_close_to_tell": 1}, "mean_difference": 0.103, "mean_absolute_difference_as_percent_of_the_mean_size": 4.7, "mean_absolute_difference_in_changes_between_members_as_percent_of_their_mean_size": 5.1}}}, {"quantity": "the threshold at 0 K of dissociative ionisation, in eV", "methods_and_checks": ["A threshold is the least energy that an electron has to bring for the parts at rest, with no barrier or resonance calculated, and a negative one means that the step gives out energy. Single points in PySCF, in a triple-zeta basis with diffuse functions (quadruple zeta for CCSD(T)), on ωB97X-D3(BJ) structures, with a shared spin–orbit shift and, unless the value is vertical, zero-point energy. A member may never have been made. Each ion has the lowest form that any start reached. Other isomers weren't searched for, and may lie lower. The check that follows covers only the members that are marked as within it. On 16 measured thresholds of dissociative ionisation (of halomethanes, three hydrides and three carbonyls), ωB97M-V is off by a mean of 0.25 eV (2.1%), which passes the limit of 3% that was set beforehand, as do its trends."], "members": [{"member": "e⁻ + Ge(NMe2) → Ge⁺ + NMe2 + 2 e⁻", "ωB97M-V": 10.79, "PBE0-D3(BJ)": 10.96, "r²SCAN-D4": 11.08, "B2GP-PLYP-D3(BJ)": 10.99, "CCSD(T)": 11.03}, {"member": "e⁻ + GeCl(NMe2) → GeCl⁺ + NMe2 + 2 e⁻", "ωB97M-V": 10.59, "PBE0-D3(BJ)": 10.64, "r²SCAN-D4": 10.65, "B2GP-PLYP-D3(BJ)": 10.75, "CCSD(T)": 10.8}, {"member": "e⁻ + GeCl2(NMe2) → GeCl2⁺ + NMe2 + 2 e⁻", "ωB97M-V": 11.28, "PBE0-D3(BJ)": 11.28, "r²SCAN-D4": 11.25, "B2GP-PLYP-D3(BJ)": 11.4, "CCSD(T)": 11.45}, {"member": "e⁻ + GeCl3(NMe2) → GeCl3⁺ + NMe2 + 2 e⁻", "ωB97M-V": 11.53, "PBE0-D3(BJ)": 11.44, "r²SCAN-D4": 11.34, "B2GP-PLYP-D3(BJ)": 11.61, "CCSD(T)": 11.69}], "agreement": {"margin": 0.05, "all methods": {"on_each_member's_sign": {"agree": 4, "disagree": 0}, "on_each_pair's_order": {"agree": 6, "disagree": 0}}, "PBE0-D3(BJ) against ωB97M-V": {"on_each_member's_sign": {"agree": 4, "disagree": 0}, "on_each_pair's_order": {"agree": 6, "disagree": 0}, "mean_difference": 0.0325, "mean_absolute_difference_as_percent_of_the_mean_size": 0.7, "mean_absolute_difference_in_changes_between_members_as_percent_of_their_mean_size": 25.1}, "r²SCAN-D4 against ωB97M-V": {"on_each_member's_sign": {"agree": 4, "disagree": 0}, "on_each_pair's_order": {"agree": 6, "disagree": 0}, "mean_difference": 0.0325, "mean_absolute_difference_as_percent_of_the_mean_size": 1.3, "mean_absolute_difference_in_changes_between_members_as_percent_of_their_mean_size": 46.2}, "B2GP-PLYP-D3(BJ) against ωB97M-V": {"on_each_member's_sign": {"agree": 4, "disagree": 0}, "on_each_pair's_order": {"agree": 6, "disagree": 0}, "mean_difference": 0.14, "mean_absolute_difference_as_percent_of_the_mean_size": 1.3, "mean_absolute_difference_in_changes_between_members_as_percent_of_their_mean_size": 12.1}, "CCSD(T) against ωB97M-V": {"on_each_member's_sign": {"agree": 4, "disagree": 0}, "on_each_pair's_order": {"agree": 6, "disagree": 0}, "mean_difference": 0.195, "mean_absolute_difference_as_percent_of_the_mean_size": 1.8, "mean_absolute_difference_in_changes_between_members_as_percent_of_their_mean_size": 8.5}}}, {"quantity": "the threshold at 0 K of dissociative attachment, with the electron on what remains, in eV", "methods_and_checks": ["A threshold is the least energy that an electron has to bring for the parts at rest, with no barrier or resonance calculated, and a negative one means that the step gives out energy. Single points in PySCF, in a triple-zeta basis with diffuse functions (quadruple zeta for CCSD(T)), on ωB97X-D3(BJ) structures, with a shared spin–orbit shift and, unless the value is vertical, zero-point energy. A member may never have been made. Each ion has the lowest form that any start reached. Other isomers weren't searched for, and may lie lower. Thresholds of attachment aren't checked against measurements."], "members": [{"member": "e⁻ + Ge(NMe2) → Ge⁻ + NMe2", "ωB97M-V": 1.98, "PBE0-D3(BJ)": 1.82, "r²SCAN-D4": 1.69, "B2GP-PLYP-D3(BJ)": 2.11, "CCSD(T)": 1.96}, {"member": "e⁻ + GeCl(NMe2) → GeCl⁻ + NMe2", "ωB97M-V": 2.05, "PBE0-D3(BJ)": 1.89, "r²SCAN-D4": 1.78, "B2GP-PLYP-D3(BJ)": 2.17, "CCSD(T)": 2.13}, {"member": "e⁻ + GeCl2(NMe2) → GeCl2⁻ + NMe2", "ωB97M-V": -0.27, "PBE0-D3(BJ)": -0.23, "r²SCAN-D4": -0.26, "B2GP-PLYP-D3(BJ)": -0.11, "CCSD(T)": -0.14}, {"member": "e⁻ + GeCl3(NMe2) → GeCl3⁻ + NMe2", "ωB97M-V": -0.83, "PBE0-D3(BJ)": -0.83, "r²SCAN-D4": -0.97, "B2GP-PLYP-D3(BJ)": -0.66, "CCSD(T)": -0.59}], "agreement": {"margin": 0.05, "all methods": {"on_each_member's_sign": {"agree": 4, "disagree": 0}, "on_each_pair's_order": {"agree": 6, "disagree": 0}}, "PBE0-D3(BJ) against ωB97M-V": {"on_each_member's_sign": {"agree": 4, "disagree": 0}, "on_each_pair's_order": {"agree": 6, "disagree": 0}, "mean_difference": -0.07, "mean_absolute_difference_as_percent_of_the_mean_size": 7.0, "mean_absolute_difference_in_changes_between_members_as_percent_of_their_mean_size": 7.0}, "r²SCAN-D4 against ωB97M-V": {"on_each_member's_sign": {"agree": 4, "disagree": 0}, "on_each_pair's_order": {"agree": 6, "disagree": 0}, "mean_difference": -0.172, "mean_absolute_difference_as_percent_of_the_mean_size": 13.8, "mean_absolute_difference_in_changes_between_members_as_percent_of_their_mean_size": 9.5}, "B2GP-PLYP-D3(BJ) against ωB97M-V": {"on_each_member's_sign": {"agree": 4, "disagree": 0}, "on_each_pair's_order": {"agree": 6, "disagree": 0}, "mean_difference": 0.145, "mean_absolute_difference_as_percent_of_the_mean_size": 11.3, "mean_absolute_difference_in_changes_between_members_as_percent_of_their_mean_size": 1.7}, "CCSD(T) against ωB97M-V": {"on_each_member's_sign": {"agree": 4, "disagree": 0}, "on_each_pair's_order": {"agree": 6, "disagree": 0}, "mean_difference": 0.108, "mean_absolute_difference_as_percent_of_the_mean_size": 9.2, "mean_absolute_difference_in_changes_between_members_as_percent_of_their_mean_size": 7.6}}}]}